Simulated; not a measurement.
{"property": "hyperfine couplings of a paramagnetic defect, as ESR and ENDOR would see them", "host": "β-Ga₂O₃", "formula": "Ga2O3", "defect": "Cl on a site of O next to Mg on a site of Ga", "symbol": "Cl_O–Mg_Ga", "charge": 1, "spin_S": "1/2", "lies_on": "site 1 of O's 3 kinds (3 Ga at a mean 1.91 Å in the crystal) and site 2 of Ga's 2 kinds (6 O at a mean 2.00 Å in the crystal)", "method": "Every coupling is calculated by DFT, and not measured, in the plane-wave PAW program VASP 6.6.1 (a patched build), with the tensors as in Szász, Hornos, Marsman and Gali (Phys. Rev. B 88, 075202). Each is under its method's name: the screened hybrid HSE06; DD-PBE0, an unscreened hybrid with a share of 1/ε∞ = 0.265 of exact exchange (with ε∞ from r²SCAN in our DFT code); the meta-GGA r²SCAN; or the GGA PBEsol. With less exact exchange a trapped carrier tends to spread further. The cell has 170 sites, on r²SCAN's lattice from our DFT code, with the Γ point alone, a cutoff of 405 eV and the PAW files Cl_GW, Ga_d_GW, Mg_pv and O. The starting structure and the spin came from an earlier search over sites, shapes and spins, in r²SCAN and HSE06 in our DFT code. HSE06 relaxed it at that spin, aiming at forces under 0.05 eV/Å. Each method was then made self-consistent at that one structure and spin, from HSE06's orbitals. The contact term includes VASP's perturbative term for the core's polarisation at O, which VASP finds with a GGA's potential in every method. It leaves out the frozen core's polarisation at Cl, Ga and Mg. The calculation is scalar-relativistic, with no spin–orbit coupling, and so has no g shift and no orbital term. It has no vibrations either. Nuclear spins, moments and abundances are from EasySpin's table, after Stone (IAEA INDC(NDS)-0658 and 0650).", "lab_check": "For nuclei other than transition-metal guests' own, the method passed its check against 73 measured couplings of 45 centres: HSE06's median error in a coupling's size was 7%, with 65 within 30%. DD-PBE0's was 7%, r²SCAN's 10% and PBEsol's 19%. HSE06's median error in 16 measured quadrupole couplings' sizes was 8%, and 58 of 71 centres had the point group of their source's model. Signs weren't checked, and many of the measured values were read from abstracts or from others' tables. Another 8 measured centres have no finished calculation.", "known_error": "In tests in HSE06 on a few centres, the largest coupling of the atom with the most spin changed by up to 7% in a cell twice as large (5 centres, in SiC, AlN, Si₃N₄ and HfO₂), by up to 3% with a higher cutoff and finer grids (9 centres), and by under 1% when relaxed further (10). In the first two of those tests, weaker couplings changed by up to 11% and 6%. All of those were at the Γ point. For five more centres in smaller cells of InGaZnO₄, In₂O₃ and ZnO, three of them at a mean-value point, the higher cutoff and finer grids changed none by over 4%. In narrower gaps the spin reaches further, and the errors are larger: for Se⁺ in Si, in PBEsol, 512 sites on a mesh changed the nearest Si's coupling by about 20%, and a weaker one by over a factor of two. Each PAW file was tested on a few small radicals or free ions, against all-electron X2C in PySCF in the same functional, with the coupling's operator by our own code. Each isotope below has VASP's error in a for the worst test with s-like spin, and for the worst with pure p or d spin, whose a comes from polarisation alone, where there was such a test. Those errors are percentages of the all-electron HSE06 value, and a positive one lies on the side away from zero. With p or d spin, much of r²SCAN's and PBEsol's difference from HSE06 in a is this error in the core's treatment, so b and the atoms' spins compare the functionals more fairly. The field gradients weren't tested in that way. Quadrupole couplings of B, Zn, Ga, Ge and In may be somewhat off. Searching 61 defects again, with three times the random moves, found a lower state at 7 of their 183 stable charges (4%).", "definitions": "Couplings are for H = S·A·I, with the state's whole spin S, and include the sign of the isotope's magnetic moment. The isotropic part a is the contact term. The axial part b is half of the dipolar principal value of largest size, so an axial tensor has a + 2b along its axis and a − b across it. At g = 2, 28.0 MHz splits a line by 1 mT. Vzz is the electric field gradient's principal value of largest size, and η is |Vxx − Vyy|/|Vzz|. In the methods other than HSE06, b and Vzz are from the principal values whose axes lie nearest to HSE06's. An atom's spin is the net spin, in electrons, of all the space that is nearer to it than to any other atom, so a vacancy's is shared among its neighbours. The parts by angular momentum are those within its PAW sphere, which misses much of a diffuse orbital and can take in some of a neighbour's. Places are in Å from the defect's middle. They and the axes are in the Cartesian frame of the primitive cell below. A small v is a vacancy.", "structure_in_HSE06": {"in_words": "One Mg lies 0.30 Å from a 6-fold site of Ga, with 5 O at 1.95 to 2.17 Å and 1 Cl at 2.40 Å. One Cl lies 0.36 Å from a 3-fold site of O, with 2 Ga at 2.24 to 2.40 Å, 1 Mg at 2.40 Å and 4 O at 2.85 to 2.90 Å. Those two atoms are 2.40 Å apart.", "atoms_as_element_x_y_z_spin": ["Mg -0.38 0.80 0.82 0.00", "Cl 0.38 -0.80 -0.82 0.00", "O -2.21 0.75 0.14 0.03", "O -0.45 2.38 2.01 0.00", "O -0.44 -0.89 1.99 0.00", "O 1.64 0.77 1.27 0.01", "O -0.01 2.32 -0.68 0.88", "Ga -0.56 -0.80 -2.85 0.00", "Ga -0.34 -2.46 0.75 0.00"]}, "spin_on_all_atoms_by_element": {"HSE06": {"Cl": 0.0, "Ga": -0.01, "Mg": 0.0, "O": 1.02}, "DD-PBE0": {"Cl": 0.0, "Ga": -0.01, "Mg": 0.0, "O": 1.02}, "r²SCAN": {"Cl": 0.0, "Ga": -0.02, "Mg": 0.0, "O": 1.02}, "PBEsol": {"Cl": 0.0, "Ga": -0.01, "Mg": 0.0, "O": 1.01}}, "isotopes": {"²⁵Mg": {"I": "5/2", "γ/2π_MHz/T": -2.608, "Q_barn": 0.199, "natural_abundance_percent": 10.0, "tests_on_radicals": {"with s-like spin": {"all_electron_a_in_HSE06_MHz": -177, "VASP's_error_percent": {"HSE06": 0, "r²SCAN": -6, "PBEsol": 0}}, "VASP's_error_in_b_in_HSE06_percent": 1}}, "³⁵Cl": {"I": "3/2", "γ/2π_MHz/T": 4.177, "Q_barn": -0.0817, "natural_abundance_percent": 75.78, "tests_on_radicals": {"with s-like spin": {"all_electron_a_in_HSE06_MHz": 75.1, "VASP's_error_percent": {"HSE06": 2, "r²SCAN": -10, "PBEsol": 9}}, "with pure p spin": {"all_electron_a_in_HSE06_MHz": -17.0, "VASP's_error_percent": {"HSE06": -28, "r²SCAN": 82, "PBEsol": -97}}, "VASP's_error_in_b_in_HSE06_percent": 0}}, "¹⁷O": {"I": "5/2", "γ/2π_MHz/T": -5.774, "Q_barn": -0.0256, "natural_abundance_percent": 0.038, "tests_on_radicals": {"with s-like spin": {"all_electron_a_in_HSE06_MHz": -275, "VASP's_error_percent": {"HSE06": 3, "r²SCAN": 15, "PBEsol": 6}}, "with pure p spin": {"all_electron_a_in_HSE06_MHz": -58.8, "VASP's_error_percent": {"HSE06": 5, "r²SCAN": 69, "PBEsol": 19}}, "VASP's_error_in_b_in_HSE06_percent": 2}}, "⁶⁹Ga": {"I": "3/2", "γ/2π_MHz/T": 10.248, "Q_barn": 0.171, "natural_abundance_percent": 60.108, "tests_on_radicals": {"with s-like spin": {"all_electron_a_in_HSE06_MHz": 1783, "VASP's_error_percent": {"HSE06": -1, "r²SCAN": -3, "PBEsol": 0}}, "with pure p spin": {"all_electron_a_in_HSE06_MHz": -310, "VASP's_error_percent": {"HSE06": 22, "r²SCAN": 31, "PBEsol": 5}}, "VASP's_error_in_b_in_HSE06_percent": -2}}}, "about_the_shells": "No symmetry was imposed on the runs. The approximate point group has those of the crystal's operations that keep the nearby atoms within 0.07 Å (0.2 Å in a flexible network, if its bonds match), and the main spins and their couplings within 15%, in HSE06 or on a mesh if one was run. Spins and tensors are averaged over it, since the supercell and its k-point often have less symmetry than the defect. Where they split like nuclei by more than that, the group found is too low. A shell is the nuclei of one element that lie about as far from the defect's middle and whose principal values match within about 5% of the largest, by symmetry or by chance. Its values are their mean, and its place, neighbours and axis are those of one of them. Only the defect's own atoms, those with the most spin and the most strongly coupled are given, and none that lies nearly as close to the defect's image in the next cell. The values are for one frozen structure, whose spin can be gathered on fewer atoms than ESR finds. A real centre that hops or tunnels between like distortions shows their average, and one on another of the host's sites may differ.", "approximate_point_group": "C1", "shells": [{"nucleus": "²⁵Mg", "count": 1, "role": "the defect's own", "place_Å": "-0.38 0.80 0.82", "from_the_nearest_atom_with_the_most_spin_Å": 2.17, "neighbours": "5 O at 1.95 to 2.17 Å and 1 Cl at 2.40 Å", "spin_on_each_atom": {"HSE06": -0.004, "DD-PBE0": -0.004, "r²SCAN": -0.004, "PBEsol": -0.003}, "spin_in_its_sphere_in_HSE06": {"s": -0.001, "p": -0.001}, "isotropic_a_MHz": {"HSE06": 1.81, "DD-PBE0": 1.77, "r²SCAN": 1.79, "PBEsol": 1.63}, "axial_b_MHz": {"HSE06": -0.27, "DD-PBE0": -0.28, "r²SCAN": -0.18, "PBEsol": -0.14}, "principal_values_in_HSE06_MHz": [2.09, 2.07, 1.26], "axis_of_b_in_HSE06": "0.17 0.73 -0.66", "quadrupole_coupling_eQVzz/h_MHz": {"HSE06": 8.63, "DD-PBE0": 8.62, "r²SCAN": 8.04, "PBEsol": 6.97}, "η_in_HSE06": 0.97}, {"nucleus": "³⁵Cl", "count": 1, "role": "the defect's own", "place_Å": "0.38 -0.80 -0.82", "from_the_nearest_atom_with_the_most_spin_Å": 3.14, "neighbours": "2 Ga at 2.24 to 2.40 Å and 1 Mg at 2.40 Å", "spin_on_each_atom": {"HSE06": -0.001, "DD-PBE0": -0.001, "r²SCAN": 0.0, "PBEsol": 0.004}, "isotropic_a_MHz": {"HSE06": -0.95, "DD-PBE0": -0.94, "r²SCAN": -1.07, "PBEsol": -0.41}, "axial_b_MHz": {"HSE06": 0.17, "DD-PBE0": 0.17, "r²SCAN": -0.14, "PBEsol": -0.48}, "principal_values_in_HSE06_MHz": [-1.15, -1.11, -0.61], "axis_of_b_in_HSE06": "-0.29 0.95 -0.07", "quadrupole_coupling_eQVzz/h_MHz": {"HSE06": -19.1, "DD-PBE0": -19.1, "r²SCAN": -18.7, "PBEsol": -19.3}, "η_in_HSE06": 0.56}, {"nucleus": "¹⁷O", "count": 1, "role": "the one with the most spin in HSE06", "place_Å": "-0.01 2.32 -0.68", "neighbours": "2 Ga at 1.92 to 2.09 Å and 1 Mg at 2.17 Å", "spin_on_each_atom": {"HSE06": 0.876, "DD-PBE0": 0.887, "r²SCAN": 0.73, "PBEsol": 0.532}, "spin_in_its_sphere_in_HSE06": {"s": 0.013, "p": 0.696}, "isotropic_a_MHz": {"HSE06": -52.4, "DD-PBE0": -53.8, "r²SCAN": -89.9, "PBEsol": -21.8}, "core's_part_of_a_in_HSE06_MHz": 110, "axial_b_MHz": {"HSE06": -129, "DD-PBE0": -131, "r²SCAN": -109, "PBEsol": -77.5}, "principal_values_in_HSE06_MHz": [-311, 78.1, 75.6], "axis_of_b_in_HSE06": "1.00 0.00 -0.06", "quadrupole_coupling_eQVzz/h_MHz": {"HSE06": -13.9, "DD-PBE0": -14.2, "r²SCAN": -10.9, "PBEsol": -6.27}, "η_in_HSE06": 0.45}, {"nucleus": "⁶⁹Ga", "count": 1, "place_Å": "-0.43 2.27 -2.55", "from_the_nearest_atom_with_the_most_spin_Å": 1.92, "neighbours": "4 O at 1.81 to 1.92 Å", "spin_on_each_atom": {"HSE06": -0.005, "DD-PBE0": -0.005, "r²SCAN": -0.006, "PBEsol": -0.003}, "spin_in_its_sphere_in_HSE06": {"s": -0.005, "p": -0.01, "d": 0.006}, "isotropic_a_MHz": {"HSE06": -78.8, "DD-PBE0": -78.2, "r²SCAN": -79.0, "PBEsol": -60.6}, "axial_b_MHz": {"HSE06": 2.24, "DD-PBE0": 2.27, "r²SCAN": 1.99, "PBEsol": 1.89}, "principal_values_in_HSE06_MHz": [-82.5, -79.5, -74.3], "axis_of_b_in_HSE06": "-0.62 -0.07 0.78", "quadrupole_coupling_eQVzz/h_MHz": {"HSE06": 30.4, "DD-PBE0": 30.8, "r²SCAN": 26.1, "PBEsol": 22.0}, "η_in_HSE06": 0.33}, {"nucleus": "⁶⁹Ga", "count": 1, "place_Å": "-0.31 3.88 0.67", "from_the_nearest_atom_with_the_most_spin_Å": 2.09, "neighbours": "6 O at 1.93 to 2.09 Å", "spin_on_each_atom": {"HSE06": -0.006, "DD-PBE0": -0.006, "r²SCAN": -0.007, "PBEsol": -0.005}, "spin_in_its_sphere_in_HSE06": {"s": -0.003, "p": -0.005, "d": -0.001}, "isotropic_a_MHz": {"HSE06": -41.4, "DD-PBE0": -40.8, "r²SCAN": -42.7, "PBEsol": -41.3}, "axial_b_MHz": {"HSE06": -0.39, "DD-PBE0": -0.37, "r²SCAN": -0.65, "PBEsol": -0.45}, "principal_values_in_HSE06_MHz": [-42.2, -41.4, -40.7], "quadrupole_coupling_eQVzz/h_MHz": {"HSE06": 17.6, "DD-PBE0": 17.8, "r²SCAN": 14.8, "PBEsol": 11.9}, "η_in_HSE06": 0.09}, {"nucleus": "¹⁷O", "count": 1, "place_Å": "-2.21 0.75 0.14", "from_the_nearest_atom_with_the_most_spin_Å": 2.82, "neighbours": "2 Ga at 1.82 Å and 1 Mg at 1.95 Å", "spin_on_each_atom": {"HSE06": 0.032, "DD-PBE0": 0.03, "r²SCAN": 0.063, "PBEsol": 0.089}, "spin_in_its_sphere_in_HSE06": {"s": 0.001, "p": 0.029}, "isotropic_a_MHz": {"HSE06": -6.77, "DD-PBE0": -6.83, "r²SCAN": -10.5, "PBEsol": -6.37}, "core's_part_of_a_in_HSE06_MHz": 4.78, "axial_b_MHz": {"HSE06": -6.01, "DD-PBE0": -5.59, "r²SCAN": -10.7, "PBEsol": -13.8}, "principal_values_in_HSE06_MHz": [-18.8, -0.83, -0.68], "axis_of_b_in_HSE06": "0.69 0.42 -0.59", "quadrupole_coupling_eQVzz/h_MHz": {"HSE06": 5.44, "DD-PBE0": 5.46, "r²SCAN": 4.78, "PBEsol": 4.25}, "η_in_HSE06": 0.58}, {"nucleus": "¹⁷O", "count": 1, "place_Å": "-2.18 3.76 0.19", "from_the_nearest_atom_with_the_most_spin_Å": 2.74, "neighbours": "3 Ga at 1.85 to 1.93 Å", "spin_on_each_atom": {"HSE06": 0.032, "DD-PBE0": 0.03, "r²SCAN": 0.048, "PBEsol": 0.061}, "spin_in_its_sphere_in_HSE06": {"s": 0.001, "p": 0.029}, "isotropic_a_MHz": {"HSE06": -5.28, "DD-PBE0": -5.47, "r²SCAN": -6.67, "PBEsol": -3.43}, "core's_part_of_a_in_HSE06_MHz": 4.83, "axial_b_MHz": {"HSE06": -6.13, "DD-PBE0": -5.84, "r²SCAN": -8.58, "PBEsol": -9.99}, "principal_values_in_HSE06_MHz": [-17.5, 0.94, 0.77], "axis_of_b_in_HSE06": "0.71 -0.43 -0.56", "quadrupole_coupling_eQVzz/h_MHz": {"HSE06": 6.67, "DD-PBE0": 6.68, "r²SCAN": 6.21, "PBEsol": 5.91}, "η_in_HSE06": 0.13}, {"nucleus": "¹⁷O", "count": 1, "place_Å": "2.46 3.74 -1.84", "from_the_nearest_atom_with_the_most_spin_Å": 3.08, "neighbours": "3 Ga at 1.84 to 1.95 Å", "spin_on_each_atom": {"HSE06": 0.018, "DD-PBE0": 0.017, "r²SCAN": 0.037, "PBEsol": 0.052}, "spin_in_its_sphere_in_HSE06": {"s": 0.001, "p": 0.017}, "isotropic_a_MHz": {"HSE06": -3.26, "DD-PBE0": -3.23, "r²SCAN": -5.8, "PBEsol": -3.51}, "core's_part_of_a_in_HSE06_MHz": 2.77, "axial_b_MHz": {"HSE06": -3.55, "DD-PBE0": -3.31, "r²SCAN": -6.39, "PBEsol": -8.25}, "principal_values_in_HSE06_MHz": [-10.4, 0.34, 0.24], "axis_of_b_in_HSE06": "0.88 0.38 -0.30", "quadrupole_coupling_eQVzz/h_MHz": {"HSE06": 4.68, "DD-PBE0": 4.7, "r²SCAN": 4.22, "PBEsol": 4.03}, "η_in_HSE06": 0.46}], "agreement_between_methods": {"about": "Each is against HSE06. The overlap is 1 − Σ|s − s′|/Σ(|s| + |s′|) over all atoms, and is 1 where their spins are the same. The counts and the mean are over the shells above that have a principal value of 5 MHz or more in HSE06, and the mean is of the changes' sizes, in the principal value whose axis lies nearest to that of HSE06's largest. DD-PBE0 has nearly HSE06's share of exact exchange in this host, so their agreement is little test.", "DD-PBE0": {"overlap_of_the_atoms'_spins": 0.99, "shells_with_the_same_sign_of_a": "6 of 6", "same_strongest_shell": true, "mean_change_in_the_largest_principal_value_percent": 2}, "r²SCAN": {"overlap_of_the_atoms'_spins": 0.85, "shells_with_the_same_sign_of_a": "6 of 6", "same_strongest_shell": true, "mean_change_in_the_largest_principal_value_percent": 32}, "PBEsol": {"overlap_of_the_atoms'_spins": 0.66, "shells_with_the_same_sign_of_a": "6 of 6", "same_strongest_shell": true, "mean_change_in_the_largest_principal_value_percent": 46}}, "host_crystal": {"space_group": "C2/m", "primitive_cell_Å": ["0.0000 3.0398 0.0000", "-1.3888 0.0000 5.6410", "6.1283 -1.5199 0.0022"], "supercell_matrix": [[-2, -2, -1], [-4, 1, 0], [1, -1, -2]], "nearest_image_Å": 12.6}, "run_times": ["a rough start in PBEsol or PBEsol+U, an HSE06 relaxation, and the couplings in HSE06 and then in the three other methods, in VASP (170 atoms): 12,124 s on 32 vCPUs (AMD EPYC)."]}